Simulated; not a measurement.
{"material": "amorphous SiO₂/largely crystalline HfO₂ with an oxide layer of Th", "family": "dipole layers between amorphous silica and largely crystalline hafnia", "design": {"dopant": "Th", "codopant": null, "share": 50}, "added_cations_1e14_per_cm2": {"Th": 7.26}, "method": "Learned potentials made this structure. NEP89 quenched the two films, and PET-MAD relaxed them, and then, with every mass set to 25 u, melted the middle of the stack at 5000 K, held it at 3200 K for 4.5 ps, cooled it to 1400 K in 9 ps and then to 100 K, and relaxed it. r²SCAN at 500 eV (PAW, Γ point, dipole correction) then relaxed it for up to 12 steps, towards 0.12 eV/Å. Atoms tagged 0 stayed where the potentials put them, and those tagged 2 moved as one body. The undoped stacks' and crystalline oxides' values were calculated beforehand in the DFT code, with the same PAW files. A threshold shift is the vacuum step of a blank, which is the same stack with a layer of HfO₂, less this stack's.", "check_against_measurements": "This method missed its check: for six elements, differences between mean shifts were 0.32 V off, where 0.25 was allowed and predicting no change gives 0.44. That supports a large change's direction, and not its size. The other quantities are unchecked. No measured shift was compared for Th.", "limits": "There is no silicon channel, gate metal or fixed charge, and the layer was put at the interface by hand. The potentials have no explicit long-range electrostatics. PET-MAD's energies favour large dipoles more than r²SCAN's do, so it probably exaggerates differences between layers. The slab's free faces can set its gap. The melt's height is fixed by an assumed volume for each oxide, which the added thickness mostly repeats.", "note": "This is one small glass. Its step scatters from glass to glass by 0.6 to 1.2 V, depending on the layer, so only the mean of many is a prediction. A state's shares are as the DFT code divides it among the atoms, and another division would give other shares.", "zero_of_the_shifts": "The blank only adds HfO₂ to HfO₂, which should shift nothing, yet its vacuum step lies 0.26 ± 0.05 V from that of the stack with no layer, for an unknown cause. So the zero of these shifts is unsure by about that much, and those from the blank were mostly more negative than the measured ones.", "threshold_shift_of_all_cells_V": {"mean": -0.469, "standard_error": 0.066, "cells": 127, "mean_from_the_stack_with_no_layer": -0.197}, "r2SCAN": {"vacuum_step_hafnia_less_silica_eV": -0.967, "slab_gap_eV": 4.487, "highest_filled_state_shares": {"Si": 0.0, "O": 0.95, "Hf": 0.04, "Th": 0.0}, "lowest_empty_state_shares": {"Si": 0.03, "O": 0.51, "Hf": 0.33, "Th": 0.13}, "threshold_shift_V": -0.95, "largest_force_left_eV_per_angstrom": 0.211, "dopants": {"Th": {"effective_coordination_number": 6.17, "oxygen_bond_angstrom": 2.359, "share_of_its_oxygens_on_Si": 0.49, "share_of_its_oxygens_on_Hf": 0.57}}, "Si_O_Si_bridges": 38, "oxygens_on_one_Si": 19, "O_O_bonds": 0}, "structure_from_the_learned_potentials": {"cell_angstrom": [10.5, 10.5, 30.0], "elements": "Si Si O O Si O Si O O O O O Si O O O Si O O O O Si O O Si O O O O O Si O O O O O O Si O O Si O O O Si O O O O O O Si O Si O O O Si O Si Si O Si Si Si Si Si O Si O Si O O O O Hf O Hf O O Hf O O Hf Hf Hf O Hf Hf O Hf O O O O O O O O Hf Hf O O O Hf Hf O Hf O O O O O Hf O O Hf Hf O O O Hf O O O O O Hf O O O Hf Hf O O O O Hf Hf Hf O O O O Th O O O O O Th O O Th O Th O Th Th O O O O Th O O Th O", "tags": "111011001010100101001111001110011000111011100111001000000111101000000110222122221111121121111222212122212212221121122211112111211122212211212121111111111111111111111111", "positions_angstrom": [[8.291, 1.344, 13.532], [9.848, 3.531, 11.797], [9.226, 7.209, 10.336], [8.092, 8.083, 7.879], [0.13, 2.46, 9.115], [1.874, 4.391, 15.592], [3.524, 4.917, 7.905], [3.116, 3.634, 6.96], [3.284, 10.388, 10.84], [4.098, 6.416, 5.413], [6.918, 6.541, 11.407], [0.769, 2.7, 5.984], [0.863, 9.272, 12.899], [2.774, 8.664, 6.383], [2.64, 6.227, 7.546], [7.676, 1.831, 9.816], [5.498, 5.743, 6.045], [0.185, 3.37, 10.439], [1.29, 6.825, 5.457], [4.812, 10.078, 5.977], [5.627, 9.567, 10.199], [2.987, 6.074, 10.773], [7.457, 4.137, 15.205], [6.139, 2.165, 16.162], [6.309, 0.128, 6.171], [5.06, 5.32, 7.552], [6.782, 7.688, 14.043], [1.622, 5.808, 11.624], [3.296, 4.99, 9.551], [6.863, 2.955, 7.614], [2.055, 2.389, 6.94], [5.12, 1.576, 9.426], [4.176, 6.072, 11.878], [10.346, 6.828, 7.798], [1.585, 2.335, 8.498], [8.13, 5.674, 8.892], [2.531, 8.715, 12.781], [8.149, 5.919, 10.599], [6.888, 2.138, 13.586], [6.619, 6.899, 5.989], [8.795, 0.942, 10.549], [10.12, 1.021, 9.648], [8.123, 10.259, 13.611], [3.594, 10.123, 8.412], [2.75, 7.057, 6.152], [9.053, 1.929, 11.997], [2.856, 7.685, 10.272], [8.405, 10.013, 11.004], [6.418, 1.572, 5.412], [9.166, 7.465, 5.557], [8.74, 4.667, 11.494], [3.431, 10.082, 6.806], [10.021, 4.987, 6.047], [7.791, 7.989, 6.272], [2.642, 0.963, 6.442], [6.151, 4.342, 5.438], [6.517, 0.387, 7.756], [2.994, 9.033, 17.263], [1.189, 0.084, 13.781], [4.485, 0.067, 9.697], [6.251, 3.04, 14.808], [9.66, 3.036, 7.967], [8.642, 5.193, 15.693], [9.029, 7.041, 8.718], [10.364, 6.546, 6.187], [6.956, 3.012, 5.981], [6.589, 1.735, 8.642], [8.534, 3.008, 5.585], [9.867, 3.431, 6.392], [5.108, 9.883, 13.166], [2.455, 9.013, 11.083], [7.341, 9.453, 5.719], [6.005, 7.375, 24.582], [8.398, 9.124, 22.575], [3.198, 0.374, 24.53], [8.287, 5.623, 20.357], [5.676, 2.124, 22.771], [9.814, 0.37, 23.06], [6.005, 0.375, 24.582], [3.148, 9.125, 22.573], [3.146, 5.6, 16.642], [9.635, 3.823, 20.907], [1.74, 2.259, 18.878], [3.107, 2.022, 20.396], [3.455, 10.275, 14.063], [7.149, 9.124, 24.16], [9.639, 4.248, 16.562], [8.365, 2.218, 20.51], [4.563, 7.374, 23.055], [10.126, 7.892, 16.411], [3.253, 9.115, 20.506], [3.086, 6.431, 14.679], [7.105, 2.142, 18.865], [5.676, 5.624, 22.77], [3.147, 2.125, 22.573], [0.756, 0.371, 24.586], [3.147, 5.627, 22.573], [3.68, 9.647, 15.947], [8.446, 3.875, 24.534], [0.583, 3.915, 19.29], [1.901, 5.621, 24.16], [6.005, 3.875, 24.584], [0.426, 9.123, 22.772], [1.58, 9.644, 17.716], [7.15, 5.623, 24.16], [1.9, 2.122, 24.16], [7.298, 7.288, 19.623], [7.15, 2.123, 24.161], [0.755, 3.872, 24.588], [3.196, 3.874, 24.528], [6.872, 10.112, 19.772], [4.34, 7.373, 20.951], [8.397, 2.125, 22.576], [6.305, 6.612, 17.832], [1.991, 7.49, 20.069], [3.197, 7.374, 24.531], [9.813, 7.372, 23.06], [4.564, 3.875, 23.056], [9.786, 5.515, 19.013], [3.166, 1.633, 14.516], [1.917, 5.278, 18.402], [3.15, 5.729, 20.336], [0.425, 5.622, 22.774], [4.356, 3.86, 20.888], [7.075, 3.861, 20.835], [9.495, 7.326, 20.932], [0.425, 2.122, 22.775], [5.711, 3.704, 19.356], [9.699, 2.25, 18.948], [4.294, 0.365, 20.954], [0.757, 7.372, 24.585], [1.902, 9.121, 24.159], [9.813, 3.872, 23.061], [2.609, 7.459, 17.135], [8.446, 7.374, 24.535], [8.446, 0.373, 24.533], [9.374, 0.438, 20.92], [8.398, 9.055, 20.425], [4.565, 0.376, 23.057], [0.515, 0.542, 18.76], [5.675, 9.125, 22.77], [1.852, 0.158, 20.264], [8.397, 5.626, 22.575], [4.561, 5.485, 18.773], [8.272, 8.633, 15.566], [5.051, 3.903, 14.225], [10.457, 8.139, 13.52], [0.864, 9.415, 11.256], [7.932, 0.126, 16.762], [9.398, 5.841, 14.449], [5.192, 6.059, 13.812], [5.093, 5.9, 16.285], [7.174, 4.903, 18.55], [5.913, 0.195, 17.95], [7.863, 6.39, 16.491], [1.01, 6.01, 13.734], [0.26, 1.343, 16.811], [1.154, 2.301, 14.984], [0.393, 7.412, 18.382], [9.737, 9.358, 18.94], [6.434, 8.511, 17.138], [4.483, 2.12, 18.9], [0.272, 3.713, 13.088], [6.755, 8.88, 11.987], [1.888, 4.068, 20.721], [4.009, 9.257, 18.533], [8.53, 2.291, 16.884], [9.302, 1.911, 14.628]]}, "structure_after_r2SCAN": {"cell_angstrom": [10.5, 10.5, 30.0], "elements": "Si Si O O Si O Si O O O O O Si O O O Si O O O O Si O O Si O O O O O Si O O O O O O Si O O Si O O O Si O O O O O O Si O Si O O O Si O Si Si O Si Si Si Si Si O Si O Si O O O O Hf O Hf O O Hf O O Hf Hf Hf O Hf Hf O Hf O O O O O O O O Hf Hf O O O Hf Hf O Hf O O O O O Hf O O Hf Hf O O O Hf O O O O O Hf O O O Hf Hf O O O O Hf Hf Hf O O O O Th O O O O O Th O O Th O Th O Th Th O O O O Th O O Th O", "tags": "111011001010100101001111001110011000111011100111001000000111101000000110222122221111121121111222212122212212221121122211112111211122212211212121111111111111111111111111", "positions_angstrom": [[8.4, 1.098, 13.321], [9.9, 3.419, 11.758], [9.206, 7.164, 10.353], [8.092, 8.083, 7.879], [0.134, 2.419, 9.081], [2.073, 4.143, 15.414], [3.524, 4.917, 7.905], [3.116, 3.634, 6.96], [3.348, 10.269, 10.854], [4.098, 6.416, 5.413], [6.949, 6.342, 11.411], [0.769, 2.7, 5.984], [0.876, 9.197, 12.742], [2.774, 8.664, 6.383], [2.64, 6.227, 7.546], [7.714, 1.828, 9.773], [5.498, 5.743, 6.045], [0.259, 3.272, 10.425], [1.29, 6.825, 5.457], [4.812, 10.078, 5.977], [5.661, 9.45, 10.066], [2.997, 6.011, 10.75], [7.505, 3.984, 14.793], [6.311, 1.995, 15.933], [6.309, 0.128, 6.171], [5.06, 5.32, 7.552], [6.96, 7.59, 13.934], [1.682, 5.76, 11.658], [3.27, 4.913, 9.528], [6.863, 2.955, 7.614], [2.055, 2.389, 6.94], [5.148, 1.531, 9.466], [4.278, 6.075, 11.726], [10.346, 6.828, 7.798], [1.585, 2.335, 8.498], [8.13, 5.674, 8.892], [2.496, 8.526, 12.658], [8.195, 5.802, 10.576], [6.982, 1.863, 13.35], [6.619, 6.899, 5.989], [8.83, 0.856, 10.396], [10.135, 0.936, 9.479], [8.261, 10.013, 13.37], [3.594, 10.123, 8.412], [2.75, 7.057, 6.152], [9.152, 1.768, 11.859], [2.859, 7.586, 10.139], [8.404, 9.917, 10.752], [6.418, 1.572, 5.412], [9.166, 7.465, 5.557], [8.756, 4.495, 11.39], [3.431, 10.082, 6.806], [10.021, 4.987, 6.047], [7.791, 7.989, 6.272], [2.642, 0.963, 6.442], [6.151, 4.342, 5.438], [6.517, 0.387, 7.756], [3.2, 8.628, 16.954], [1.297, 0.026, 13.537], [4.526, 0.002, 9.689], [6.33, 2.802, 14.542], [9.66, 3.036, 7.967], [8.752, 4.952, 15.26], [9.029, 7.041, 8.718], [10.364, 6.546, 6.187], [6.956, 3.012, 5.981], [6.589, 1.735, 8.642], [8.534, 3.008, 5.585], [9.867, 3.431, 6.392], [5.222, 9.704, 12.963], [2.477, 8.893, 10.97], [7.341, 9.453, 5.719], [6.321, 6.869, 24.189], [8.713, 8.618, 22.182], [3.513, -0.132, 24.137], [8.562, 5.088, 20.005], [5.992, 1.619, 22.378], [10.13, -0.135, 22.667], [6.32, -0.131, 24.19], [3.463, 8.62, 22.18], [3.462, 5.22, 16.394], [9.876, 3.307, 20.565], [1.93, 1.754, 18.58], [3.357, 1.513, 20.03], [3.57, 10.062, 13.837], [7.464, 8.618, 23.767], [9.831, 3.964, 15.945], [8.507, 1.566, 20.123], [4.879, 6.869, 22.663], [10.708, 7.104, 15.903], [3.49, 8.621, 20.139], [3.319, 6.154, 14.504], [7.293, 1.762, 18.435], [5.992, 5.118, 22.377], [3.463, 1.62, 22.18], [1.071, -0.135, 24.193], [3.463, 5.122, 22.18], [3.851, 9.212, 15.615], [8.761, 3.369, 24.141], [0.826, 3.405, 19.044], [2.216, 5.116, 23.768], [6.32, 3.37, 24.191], [0.741, 8.617, 22.38], [1.766, 9.211, 17.376], [7.466, 5.118, 23.768], [2.216, 1.616, 23.767], [7.545, 6.865, 19.395], [7.465, 1.617, 23.768], [1.071, 3.366, 24.195], [3.511, 3.368, 24.136], [7.371, 10.027, 19.613], [4.618, 6.874, 20.547], [8.712, 1.62, 22.183], [6.562, 6.258, 17.563], [2.221, 7.016, 19.758], [3.512, 6.869, 24.139], [10.128, 6.866, 22.668], [4.88, 3.369, 22.663], [10.028, 4.97, 18.633], [3.369, 1.366, 14.464], [2.169, 4.819, 18.169], [3.391, 5.24, 19.981], [0.74, 5.116, 22.381], [4.634, 3.394, 20.512], [7.337, 3.333, 20.45], [9.816, 6.837, 20.529], [0.74, 1.617, 22.382], [5.945, 3.27, 18.975], [9.863, 1.774, 18.633], [4.597, -0.139, 20.557], [1.072, 6.866, 24.192], [2.217, 8.615, 23.766], [10.128, 3.366, 22.668], [2.906, 7.034, 16.967], [8.762, 6.869, 24.142], [8.762, -0.133, 24.14], [9.843, -0.088, 20.495], [8.681, 8.553, 20.044], [4.88, -0.13, 22.664], [0.685, 0.069, 18.468], [5.991, 8.619, 22.377], [2.126, -0.337, 19.9], [8.712, 5.12, 22.182], [4.788, 5.021, 18.385], [8.599, 8.27, 15.253], [5.099, 3.63, 13.968], [10.417, 8.157, 13.433], [0.889, 9.319, 11.102], [8.082, -0.15, 16.379], [9.288, 5.804, 14.016], [5.412, 5.814, 13.587], [5.401, 5.644, 15.987], [7.413, 4.52, 18.233], [6.172, -0.19, 17.705], [8.151, 6.101, 16.273], [1.083, 5.945, 13.84], [0.425, 1.018, 16.517], [1.314, 2.114, 14.757], [0.653, 6.875, 18.044], [9.885, 8.807, 18.434], [6.786, 8.188, 17.02], [4.702, 1.668, 18.527], [0.305, 3.613, 13.047], [6.846, 8.717, 11.808], [2.165, 3.539, 20.436], [4.248, 8.891, 18.188], [8.722, 2.012, 16.573], [9.428, 1.643, 14.392]]}, "run_times": ["melt and quench of 2 cells with the learned potential PET-MAD, 64 runs (168 atoms): 2,776 to 5,001 s each on 4 vCPUs (AMD EPYC, Intel Xeon).", "r²SCAN relaxation, 127 runs (168 atoms): 162 to 802 s each on 16 vCPUs (AMD EPYC, Intel Xeon).", "HSE06 single point, 4 runs (168 atoms): 509 to 933 s each on 16 vCPUs (AMD EPYC, Intel Xeon)."]}